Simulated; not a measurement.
{"formula": "Mg2InIrO6", "space_group": "R3", "property": "a calculation that gave no result", "of": {"calculation": "magnetocrystalline anisotropy", "settings": {"functional": "r2SCAN", "self-consistent": false}}, "method": {"name": "magnetocrystalline anisotropy, for the crystal as relaxed in r²SCAN", "program": "dft"}, "notes": ["The remaining notes are on the crystal's structure and ground state.", "The magnetic orders were compared without spin–orbit coupling, which is strong on Ir, and can change which is lowest.", "r²SCAN can choose the wrong magnetic order, or give one to a crystal that really has none."], "caution": "The crystal's structure or ground state is in some doubt; see the notes after the results.", "structure": {"cell": {"a": 5.22, "c": 14.03}, "sites": [["Mg", "3a", 0, 0, 0], ["Mg", "3a", 0, 0, 0.4927], ["In", "3a", 0, 0, 0.209], ["Ir", "3a", 0, 0, 0.6963], ["O", "9b", 0.0121, 0.7154, 0.6049], ["O", "9b", 0.0256, 0.3394, 0.7658]], "relaxed_in": "r²SCAN", "starting_structure": "a calculated one from the Alexandria database"}, "ground_state": {"method": "r²SCAN", "program": "dft", "energy_above_hull_meV_per_atom": 74, "magnetic_order": "antiferromagnetic"}, "notes_on_the_results": {"notes": ["The anisotropy is not settled, since second variation couldn't be solved, and self-consistent runs alone aren't made for an order of so low a symmetry. The finest k-mesh has 75 points, with a smearing of 0.05 eV.", "The remaining notes are on the crystal's structure and ground state.", "In its magnetic order, a distortion strains the crystal by up to 0.8% and shifts atoms by up to 0.05 Å, which is averaged out in the structure that is given.", "Without a U, the gap in r²SCAN of a compound with moments on an open d shell can be several times too narrow.", "By the formula's charges, its Ir has four 5d electrons, and in an octahedron spin–orbit coupling usually leaves such an ion with no moment (J = 0). So the real crystal may well have no moments on Ir, and no order of them. In our tests K₂OsBr₆ and Ba₂YIrO₆ kept their moments even with the coupling, though both are really non-magnetic (Warzanowski et al., doi:10.1103/PhysRevB.108.125120, 2023; and Hammerath et al., arXiv:1707.06027, 2017)."]}, "run_times": {"this_calculation": ["r²SCAN single point with force-theorem magnetic anisotropy, stopped by an error (20 atoms, 75 k-points, spin-polarised): 66 s on 16 vCPUs (AMD EPYC).", "r²SCAN single point (20 atoms, 75 k-points, spin-polarised): 28 s on 16 vCPUs (AMD EPYC).", "pymatgen, Ewald sums of magnetic dipoles: 1 s on 4 vCPUs (AMD EPYC).", "Together these used 25 vCPU-minutes."]}}